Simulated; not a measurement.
{"film": "amorphous HfAl₂O₅", "guest": "Mg", "method": "Plane-wave PAW DFT in our DFT code, at Γ, in fixed periodic cells with one added atom of the guest. Many starts were proposed by a learned potential, and r²SCAN found every structure here, with a cutoff of 330 eV, coarse grids and a held total spin. Energies are single points at those structures, with a free spin and the program's search for lower electronic states, in r²SCAN, r²SCAN+rVV10 and PBEsol at 570 eV, and in HSE06 and DD-PBE0 at 510 eV. (The cutoffs are smooth, and the program's warnings quote their upper ends, 10% higher.) Another method may prefer another site, spin or path than r²SCAN's. DD-PBE0 is PBE0 with 1/ε∞ of exact exchange, here 0.3. A full shell with a wide gap was tested for a magnetic state only in r²SCAN. There is no spin–orbit coupling, and no thermal or zero-point term. A cell's highest filled and lowest empty Kohn–Sham levels are given where they lie at the guest, shifted for its images, which can put them outside the gap.", "cells": "The film is modelled by 6 periodic cells, with no surface, which were chosen from 8 for a low energy and a wide gap. First the learned potential PET-MAD-S 1.6 quenched them from the melt at a median rate of about 70 K/ps, with springs to keep hot anions from pairing. r²SCAN, in an earlier build of our DFT code, then aged each by keeping whichever of over 100 local disturbances lowered it, and r²SCAN+rVV10 relaxed it to zero stress. This record uses 2 of them.", "check_against_measurements": "We found no measured energy of solution or charge level to check these against. Ten ions' bonds in silica, two silicate glasses and As₂Se₃ were a mean of 3.7% from those in X-ray absorption, and mostly too long, which missed our mark of 3%. The measured ions have compensating charges nearby, which these lack, and six are in a glass of another composition.", "known_errors": "Cells scatter by a median 0.14 eV, and in 10 trials another seed's first search moved the stablest energy by a mean of 0.15 eV (each about 6% of a typical one), and at worst by 0.65 eV. In cells four times as large, 9 energies at charge +1 moved by a mean of 0.02 eV (about 1%), 16 at +2 by 0.10 eV (2%), and 10 at higher charges by 0.25 eV (5%), and at worst by 0.53 eV. About a tenth of charged sites have a potential that is centred away from the guest, and can be further off. VASP's r²SCAN, at the same structures, differed from 21 energies of solution by a mean of 0.04 eV (1.5%). A search twice as hard found a site over 0.1 eV lower for 16 of 81 charges, and ended that much higher for 3. Real films have rarer and deeper sites, and other defects, than a few small cells do, and their density may differ.", "film_alone": {"atoms_in_a_cell": {"Al": 28, "Hf": 14, "O": 70}, "density_g_per_cm3": 5.83, "r²SCAN_permittivity_at_Γ_as_a_median_of_three_cells": {"static": 13.56, "optical": 3.38}, "gap_at_Γ_eV": {"r²SCAN": 4.77, "r²SCAN+rVV10": 4.72, "PBEsol": 4.12, "HSE06": 5.89, "DD-PBE0": 7.15}}, "definitions": "An energy of solution is that of moving one atom from its own crystal (hcp Mg, relaxed in each semilocal method on a dense mesh), or from the vacuum, to the lowest site found in a cell. Any electrons go to or from the middle of that method's gap. A real contact sets another Fermi level, and each eV higher adds the charge × 1 eV, so a negative energy needn't mean that the metal dissolves. A charge is the whole cell's, and needn't be the guest's oxidation state. Its images are corrected by Kumagai and Oba's scheme. Charges from 0 to +2 were tried. A learned potential relaxed over 100 starts in a cell, in its voids and its bonds, and at each charge r²SCAN relaxed the lowest few and some others. In cell 1 r²SCAN also started from low sites found there for Ga, Ti and Mo. In cell 2 r²SCAN also started from low sites found there for Ta, Ir and Ti. The guest replaces no atom, so a slow reaction with the film could end lower. A charge has values only if r²SCAN leaves no loose electron, hole or spin in the film in at least half of the cells, though the film's own bonds may take up or give a pair of electrons. A level under 0 or over the gap lies in a band. Two of the film's atoms count as bonded up to 0.33 Å over their covalent radii's sum, unless both are Si, Ge, B or P and they share two or more N, O or C neighbours. A bond is listed as broken or made only if their distance also changes by over 0.5 Å, and a metal's contacts with metals, Si or Ge aren't listed.", "stablest_charge_at_mid-gap": {"r²SCAN": "+2", "r²SCAN+rVV10": "+2", "PBEsol": "+2", "HSE06": "+2", "DD-PBE0": "+2"}, "its_mean_energy_of_solution_eV": {"from_its_crystal": {"r²SCAN": -2.76, "r²SCAN+rVV10": -2.92, "PBEsol": -2.44}, "from_the_free_atom": {"r²SCAN": -4.47, "r²SCAN+rVV10": -4.73, "PBEsol": -4.15, "HSE06": -4.59, "DD-PBE0": -4.84}}, "methods_agree_on": {"the_sign_from_its_crystal": true, "the_sign_from_the_free_atom": true}, "by_charge": {"+2": {"mean_from_its_crystal_eV": {"r²SCAN": -2.76, "r²SCAN+rVV10": -2.92, "PBEsol": -2.44}, "mean_from_the_free_atom_eV": {"r²SCAN": -4.47, "r²SCAN+rVV10": -4.73, "PBEsol": -4.15, "HSE06": -4.59, "DD-PBE0": -4.84}, "r²SCAN_lowest_sites": {"cell 1": {"from_its_crystal_eV": -2.77, "charge_correction_in_that_eV": 0.46, "film's_bonds_changed": {"broken": {"Al–O": 11, "Hf–O": 4}, "made": {"Al–O": 5, "Hf–O": 5}}, "neighbours_Å": "O 1.91, O 2.01, O 2.01, O 2.04, O 2.09", "guest's_Bader_charge_e": 1.75, "cell's_moment_μB": 0, "atoms_within_3.6_Å_of_the_guest_xyz": "O -0.88 -1.47 -0.84; O 1.75 -0.95 -0.26; O -0.36 -0.25 1.96; O 1.11 1.41 -0.96; O -1.26 1.63 0.37; Al 0.26 2.60 0.08; Al -2.04 0.62 1.83; Hf 0.82 -2.56 -0.99; O 1.02 2.13 1.70; Al 0.93 0.75 2.73; Hf 3.09 0.63 -0.76; O -3.20 -0.38 0.76; O 0.31 -3.34 0.94; Hf -2.72 -2.14 -0.51; Al -2.20 2.67 -0.78; O -2.51 1.48 -2.04"}, "cell 2": {"from_its_crystal_eV": -2.75, "charge_correction_in_that_eV": 0.56, "film's_bonds_changed": {"broken": {"Al–O": 8, "Hf–O": 6}, "made": {"Al–O": 7, "Hf–O": 4}}, "neighbours_Å": "O 1.98, O 2.09, O 2.10, O 2.14, O 2.27", "guest's_Bader_charge_e": 1.77, "cell's_moment_μB": 0, "atoms_within_3.6_Å_of_the_guest_xyz": "O 1.13 -1.06 1.24; O -1.48 -0.41 -1.41; O 1.25 -0.97 -1.39; O 0.53 2.07 -0.08; O -1.92 0.74 0.95; Al -2.79 0.41 -0.61; Hf 2.61 -1.85 0.09; Al 0.38 -2.51 -1.98; Hf -1.44 2.81 1.12; Al 2.27 2.47 0.20; Hf 1.44 0.31 -3.11; Al -0.05 3.13 -1.51; O -1.69 2.87 -1.04; Al -2.54 -0.08 2.42; O 0.38 2.06 -2.81; O -1.91 -1.66 2.49; O -0.02 2.43 2.60"}}}}, "charges_with_no_value": {"0": "In r²SCAN an electron lies in the film, away from the guest, in most or all of the cells.", "+1": "In r²SCAN an electron lies in the film, away from the guest, in most or all of the cells."}, "doubts": ["Some of these results are doubtful; see the notes after them."], "notes_on_the_results": {"doubts": ["At charge +2 in cell 1, the film ends 1.29 eV lower in r²SCAN once the guest is taken out again, and that gain isn't counted."]}, "run_times": ["the guest's starting places, by geometry alone, 2 runs: 6 to 7 s each on 4 vCPUs (AMD EPYC 9755).", "relaxations with a learned potential, and not DFT, 12 runs (113 atoms): 8 to 26 s each on one shared H100.", "relaxations at each charge, in r²SCAN at the searches' cutoff, in our DFT code, 2 runs (113 atoms): 28 to 53 s each on one H100.", "relaxations at each charge, in r²SCAN at the searches' cutoff, in our DFT code, 4 runs (113 atoms): 1 to 204 s each on 4 vCPUs (AMD EPYC 9755).", "single points in r²SCAN, then r²SCAN+rVV10, then PBEsol, with the search for lower states, in our DFT code, 4 runs (112 to 113 atoms): 82 to 165 s each on 8 vCPUs (AMD EPYC, AMD EPYC 9755).", "single points in HSE06, then DD-PBE0, with the search for lower states, in our DFT code, 2 runs (112 atoms): 20 to 22 s each on one H200.", "relaxations of the film with the guest taken out, in r²SCAN at the searches' cutoff, in our DFT code, 4 runs (112 atoms): 74 to 241 s each on 4 vCPUs (AMD EPYC 9755).", "single points in r²SCAN, with the search for lower states, in our DFT code, 4 runs (112 atoms): 72 to 111 s each on 8 vCPUs (AMD EPYC 9755).", "single points in HSE06, then DD-PBE0, with the search for lower states, in our DFT code, 2 runs (113 atoms): 18 to 28 s each on one H100.", "the free atom in r²SCAN, in our DFT code (1 atoms): 39 s on 8 vCPUs (AMD EPYC).", "the free atom in r²SCAN+rVV10, in our DFT code (1 atoms): 51 s on 8 vCPUs (AMD EPYC).", "the free atom in PBEsol, in our DFT code (1 atoms): 7 s on 8 vCPUs (AMD EPYC).", "the free atom in HSE06, in our DFT code (1 atoms): 27 s on 8 vCPUs (AMD EPYC).", "the free atom in DD-PBE0, in our DFT code (1 atoms): 26 s on 8 vCPUs (AMD EPYC).", "the guest's own crystal, relaxed in r²SCAN, in our DFT code (2 atoms): 18 s on 8 vCPUs (AMD EPYC).", "the guest's own crystal, relaxed in r²SCAN+rVV10, in our DFT code (2 atoms): 13 s on 8 vCPUs (AMD EPYC).", "the guest's own crystal, relaxed in PBEsol, in our DFT code (2 atoms): 9 s on 8 vCPUs (AMD EPYC)."]}